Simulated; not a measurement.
{"formula": "CaCoIr2Ga4", "space_group": "R-3m", "property": "orbital make-up of the electronic states", "method": {"name": "r²SCAN, with Löwdin's projections of the states", "program": "our DFT code", "known_error": "In our tests on 61 crystals, our DFT code and VASP agreed within 0.05 eV on a centre and 1 point on a share nine times in ten, but another choice of orbitals often changes a share by 10 to 60% of itself, and typically moves a centre by 0.1 eV, or by 0.3 for an early metal's d and 0.7 for a metal's p."}, "notes": ["Our DFT code projects the states on free atoms' orbitals, made orthogonal by Löwdin's method, and our own script averages over energy, so counts and shares are approximate.", "A shell's centre is the mean energy of the middle 80% of its filled states, over all its element's atoms, and its marks are the means around their 10% and 90% points. Its count includes its share of the bonds, so a formally empty shell has one too.", "Energies are from the Fermi level, and states are counted down to −12 eV, or −17 for Ga 4s and Ga 4p. A shell may have gaps between its marks, so its centre is a mean and needn't be a level. Weight in a distant band can pull a mark far out, and the centre too.", "Densities of states are of both spins, and are converged to about 5%, except beside narrow peaks and in dips. Those at the Fermi level are averaged over about 0.1 eV, so beside a steep edge they take in its tail.", "The rest of the states lies in shells that aren't named, such as most elements' outer s, or in no orbital, as between the atoms. Most metals' empty p shells aren't projected on, so their neighbours' counts and shares take in part of that weight.", "The empty d shell of Ca is projected on for the shares, and not for the counts.", "The d shell of Ca is wide enough to take in part of the neighbours' states, so its weight at the Fermi level can be too high.", "These states are calculated without spin–orbit coupling, which would split Ir 5d.", "The remaining notes are on the crystal's structure and ground state.", "r²SCAN puts the magnetic metals Cr, Fe and Co too low in energy beside many of their compounds, so one that has been made can seem unstable, most of all where that element is among its competing phases.", "r²SCAN can give a metal moments that are too large, or that the real one lacks, and can choose the wrong order."], "caution": "The crystal's structure or ground state is in some doubt; see the notes after the results.", "values": {"filled_shells": {"Co 3d": {"electrons_per_atom": 7.9, "centre_eV": -2.11, "lower_mark_eV": -4.3, "upper_mark_eV": -0.9}, "Ir 5d": {"electrons_per_atom": 8.1, "centre_eV": -2.97, "lower_mark_eV": -5.4, "upper_mark_eV": -1.3}, "Ga 4s": {"electrons_per_atom": 1.2, "centre_eV": -7.17, "lower_mark_eV": -10.2, "upper_mark_eV": -2.6}, "Ga 4p": {"electrons_per_atom": 2.3, "centre_eV": -3.89, "lower_mark_eV": -8.5, "upper_mark_eV": -0.8}}, "states_at_the_fermi_level_per_eV_per_atom": 0.36, "mean_states_per_eV_per_atom_in_ranges_from_the_fermi_level": {"−1.5 to 0 eV": 0.59, "−0.3 to 0 eV": 0.3, "0 to 0.3 eV": 0.33, "0 to 1.5 eV": 0.4}, "shares_at_the_fermi_level_percent": {"Ga 4p": 31, "Ir 5d": 29, "Co 3d": 18, "Ca 3d": 10, "Ga 4s": 6, "the rest": 6}, "states_at_the_fermi_level_per_eV_per_atom_of_its_element": {"Ca 3d": 0.28, "Co 3d": 0.53, "Ir 5d": 0.42, "Ga 4s": 0.04, "Ga 4p": 0.23}}, "structure": {"cell": {"a": 4.171, "c": 26.285}, "sites": [["Ca", "3a", 0, 0, 0], ["Co", "3b", 0, 0, 0.5], ["Ir", "6c", 0, 0, 0.2345], ["Ga", "6c", 0, 0, 0.1351], ["Ga", "6c", 0, 0, 0.4054]], "relaxed_in": "r²SCAN", "starting_structure": "a calculated one from the Alexandria database"}, "ground_state": {"method": "r²SCAN", "program": "our DFT code", "energy_above_hull_meV_per_atom": 68, "magnetic_order": "antiferromagnetic"}, "notes_on_the_results": {"notes": ["Within 1.5 eV of the Fermi level the density of states, per eV and atom and averaged over about 0.1 eV, is highest (1.14) at −1.40 eV. Within 1.5 eV of the Fermi level it is lowest (0.28) at −0.15 eV.", "The remaining notes are on the crystal's structure and ground state.", "A non-collinear magnetic order, of which none was calculated, is likely to be lower."]}, "run_times": {"this_property": ["Our DFT code, r²SCAN single point with density of states, 2 runs (32 atoms, 5×5×5 k-mesh, 810-point k-mesh for the density of states, spin-polarised): 6.5 to 7.4 min each on 16 vCPUs (AMD EPYC).", "Of these, the runs added for the analysis of the shells (methods run: r²SCAN) used 2.0 vCPU-hours.", "Of these, the runs added for the analysis of the Fermi level (methods run: r²SCAN) used 1.7 vCPU-hours.", "A calculation may also rest on runs that weren't added for it."]}}